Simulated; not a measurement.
{"formula": "RbAgCeBr6", "space_group": "P-31c", "property": "effective masses", "method": {"name": "r²SCAN+rVV10 without spin–orbit coupling or phonons, as the bare bands' conductivity masses, averaged over each edge's carriers at 300 K", "program": "The DFT code and BoltzTraP2 26.3.1"}, "notes": ["A carrier's mass is the harmonic mean over directions.", "The distance to the next band is the least at one k-point, among the states within 0.1 eV of the edge.", "A density-of-states mass gives the effective density of states at 300 K, and can lie under the conductivity mass where a band isn't parabolic.", "Values are capped at 50 mₑ. A heavier mass is only rough, and the interpolation's noise can make it far too light.", "Coordinates of k are in the reciprocal axes of the conventional cell.", "The remaining notes are on the crystal's structure and ground state.", "r²SCAN leaves the 4f electron of trivalent Ce at the Fermi level, which can make an insulator a metal. A partly filled 4f shell has several states in r²SCAN, and a calculation can end in one that is up to 0.1 eV per atom above the lowest.", "r²SCAN+rVV10 puts Cu's and Ag's filled d levels too high, so such a compound's gap is typically 1 to 2 eV too narrow, and can close."], "caution": "Some of these results are doubtful; see the notes after them.", "values": {"electron_mass_mₑ": "over 50", "electron_masses_by_direction_mₑ": {"in the ab plane": "over 50", "along c": "over 50"}, "electron_density_of_states_mass_mₑ": 37, "effective_density_of_conduction_states_at_300_K_per_cm3": 5.6e+21, "conduction_bottom_at": "Γ", "distance_to_the_next_conduction_band_eV": 0.0, "hole_mass_mₑ": 17, "hole_masses_by_direction_mₑ": {"in the ab plane": 12, "along c": "over 50"}, "hole_density_of_states_mass_mₑ": 16, "effective_density_of_valence_states_at_300_K_per_cm3": 1.6e+21, "valence_top_at": "near k = (0.66, −0.32, 0.35)", "distance_to_the_next_valence_band_eV": 0.0}, "structure": {"cell": {"a": 7.162, "c": 15.08}, "sites": [["Rb", "2b", 0, 0, 0], ["Ag", "2c", "1/3", "2/3", 0.25], ["Ce", "2d", "2/3", "1/3", 0.25], ["Br", "12i", 0.0054, 0.366, 0.6406]], "relaxed_in": "r²SCAN+rVV10", "starting_structure": "a calculated one from the Alexandria database"}, "ground_state": {"method": "r²SCAN+rVV10", "program": "dft", "energy_above_hull_meV_per_atom": 44, "magnetic_order": "none"}, "notes_on_the_results": {"notes": ["The conduction band comes within 0.02 eV of its bottom at a point near k = (0.66, −0.32, 0.35) too.", "Electrons, whose edge lies at Γ: 4300 mₑ in the ab plane and 31000 along c, with a harmonic mean of 6000. Their band comes within 0.02 eV of that edge at a point near k = (0.66, −0.32, 0.35), where the gap counts as direct. Their density-of-states mass, with all bands and valleys, is 36.9 mₑ. Two bands meet at the edge, to within 5 meV.", "Holes, whose edge lies at a point near k = (0.66, −0.32, 0.35): 12.0 mₑ in the ab plane and 79 along c, with a harmonic mean of 16.8. Their density-of-states mass, with all bands and valleys, is 15.8 mₑ. At the edge's own wavevector, the next band lies 0.04 eV lower. Among the states within 0.1 eV of the edge, that vertical distance falls to zero.", "HSE06 puts the valence top at Γ, so the holes' masses may differ from these.", "With spin–orbit coupling the valence top is at Γ, so the holes' masses may differ from these.", "The gap of these bands, 0.71 eV, is well under HSE06's with spin–orbit coupling, 1.76, so their edges may be other states than the real ones, or have other shapes.", "The conduction band may be cerium's 4f, which r²SCAN misplaces.", "The remaining notes are on the crystal's structure and ground state.", "Its Ce comes out tetravalent, with no moment, which is doubtful in a compound without N, O, F or Cl: in our tests Ce was trivalent in all 30 such compounds that had a gap and a measured structure, though most of their formulas ask for that. So the real crystal, if it exists, may have moments on Ce, and then a narrower gap or none, whatever the method's usual error."], "on_the_method": {"known_error": "We have no test on bands as narrow as its electrons' and holes', whose masses depend strongly on the functional, and whose real carriers often hop as small polarons."}}, "run_times": {"this_property": ["r²SCAN+rVV10 single point with band energies, 4 runs (18 atoms, 48 k-points): from 17 s (bands at 17 k-points) to 87 s (bands at 320 k-points) on 16 vCPUs, summing to 3.2 min.", "r²SCAN+rVV10 single point with band energies (18 atoms, 48 k-points, bands at 1 k-point): 30 s on 4 vCPUs (Intel Xeon).", "BoltzTraP2, band interpolation and Boltzmann transport (18 atoms, 18 bands, 66 irreducible k-points): 4 s on 4 vCPUs (AMD EPYC).", "Together these used 53 vCPU-minutes."]}}